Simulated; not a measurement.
{"material": "amorphous SiO₂/largely crystalline HfO₂ with an oxide layer of 50% Nd and 50% P", "family": "dipole layers between amorphous silica and largely crystalline hafnia", "design": {"dopant": "Nd", "codopant": "P", "share": 50}, "added_cations_1e14_per_cm2": {"Nd": 3.63, "P": 3.63}, "method": "Learned potentials made this structure. NEP89 quenched the two films, and PET-MAD relaxed them, and then, with every mass set to 25 u, melted the middle of the stack at 5000 K, held it at 3200 K for 4.5 ps, cooled it to 1400 K in 9 ps and then to 100 K, and relaxed it. r²SCAN in our DFT code at 500 eV (PAW, Γ point, dipole correction) then relaxed it for up to 12 steps, towards 0.12 eV/Å. Atoms tagged 0 stayed where the potentials put them, and those tagged 2 moved as one body. The undoped stacks' and crystalline oxides' values were calculated beforehand in our DFT code, with the same PAW files. A threshold shift is the vacuum step of a blank, which is the same stack with a layer of HfO₂, less this stack's. The learned potential is poor for open 4f shells, so it melted La in place of Nd, and only the DFT relaxation tells the two apart. There Nd is trivalent, with its 4f electrons held in the core, so their levels are left out of the gap. In trials with P alone, no chain of bonds joined the silica to the hafnia in 3 of 16 cells. The shift of such a cell is that of two separate faces with the oxide between them, and not of a bonded gate stack.", "check_against_measurements": "This method missed its check: for six elements, differences between mean shifts were 0.32 V off, where 0.25 was allowed and predicting no change gives 0.44. That supports a large change's direction, and not its size. The other quantities are unchecked. No measured shift was compared for Nd. No measured shift was compared for P.", "limits": "There is no silicon channel, gate metal or fixed charge, and the layer was put at the interface by hand. The potentials have no explicit long-range electrostatics. PET-MAD's energies favour large dipoles more than r²SCAN's do, so it probably exaggerates differences between layers. The slab's free faces can set its gap. The melt's height is fixed by an assumed volume for each oxide, which the added thickness mostly repeats.", "note": "This is one small glass. Its step scatters from glass to glass by 0.6 to 1.2 V, depending on the layer, so only the mean of many is a prediction. A state's shares are as our DFT code divides it among the atoms, and another division would give other shares.", "caution": "Some of these results are doubtful; see the notes after them.", "zero_of_the_shifts": "The blank only adds HfO₂ to HfO₂, which should shift nothing, yet its vacuum step lies 0.26 ± 0.05 V from that of the stack with no layer, for an unknown cause. So the zero of these shifts is unsure by about that much, and those from the blank were mostly more negative than the measured ones.", "threshold_shift_of_all_cells_V": {"mean": -0.519, "standard_error": 0.081, "cells": 128, "mean_from_the_stack_with_no_layer": -0.254}, "r2SCAN": {"vacuum_step_hafnia_less_silica_eV": -0.452, "slab_gap_eV": 4.166, "highest_filled_state_shares": {"Si": 0.0, "O": 0.95, "Hf": 0.04, "Nd": 0.0, "P": 0.0}, "lowest_empty_state_shares": {"Si": 0.09, "O": 0.54, "Hf": 0.01, "Nd": 0.36, "P": 0.01}, "threshold_shift_V": -1.074, "largest_force_left_eV_per_angstrom": 0.098, "dopants": {"Nd": {"effective_coordination_number": 5.23, "oxygen_bond_angstrom": 2.368, "share_of_its_oxygens_on_Si": 0.13, "share_of_its_oxygens_on_Hf": 0.57}, "P": {"effective_coordination_number": 3.93, "oxygen_bond_angstrom": 1.538, "share_of_its_oxygens_on_Si": 0.0, "share_of_its_oxygens_on_Hf": 0.56}}, "Si_O_Si_bridges": 47, "oxygens_on_one_Si": 2, "O_O_bonds": 0}, "structure_from_the_learned_potentials": {"cell_angstrom": [10.5, 10.5, 30.0], "elements": "Si Si O O Si O Si O Si Si O O O O O O Si O O Si O O Si O O O O O Si O O O O Si O O Si Si O O Si O Si Si O O Si Si O O O O O O Si O O O O O O O Si O O Si O Si Si O O Si O O O Hf Hf O Hf Hf O Hf Hf O O O O O O Hf O O O O O O O O O Hf Hf O O O Hf Hf O O O Hf O O O O Hf O Hf O O Hf Hf O Hf Hf Hf Hf O O O O O Hf O Hf O O O O O Hf O O O Hf O O Nd O O O O O Nd P O Nd O O Nd P O O P O O P O O", "tags": "101011110001111000100001101100000001100111100011101010011100011000010001112212221112122122111221222121121112122221211122121121211122221121211122111111111111111111111111", "positions_angstrom": [[0.87, 4.013, 11.898], [3.743, 7.962, 6.214], [9.675, 7.923, 12.933], [6.683, 7.696, 8.109], [9.484, 6.274, 13.192], [1.05, 7.592, 9.608], [6.625, 9.813, 11.992], [2.727, 5.633, 9.267], [7.82, 4.75, 7.267], [2.595, 2.684, 7.543], [5.491, 1.182, 6.38], [2.675, 0.747, 12.695], [4.835, 5.217, 12.928], [5.386, 0.097, 12.805], [6.284, 9.95, 10.409], [7.615, 5.301, 8.785], [2.109, 6.927, 8.523], [10.08, 1.79, 8.379], [6.191, 6.61, 10.552], [6.416, 6.373, 8.993], [4.412, 10.348, 8.342], [3.906, 3.559, 7.862], [4.159, 0.345, 6.806], [8.157, 10.209, 12.383], [6.686, 8.222, 12.365], [9.396, 4.462, 7.103], [4.449, 2.67, 12.632], [4.266, 1.025, 10.612], [6.806, 7.455, 6.497], [1.114, 6.364, 7.391], [6.284, 1.548, 8.877], [2.072, 2.208, 8.979], [2.573, 7.153, 5.362], [4.028, 4.717, 8.983], [5.128, 5.672, 8.33], [0.315, 3.568, 10.408], [9.972, 8.076, 9.681], [6.64, 1.864, 7.311], [7.368, 5.939, 6.241], [2.446, 4.337, 11.943], [1.1, 1.115, 12.371], [0.017, 5.31, 12.362], [9.628, 9.441, 12.288], [9.496, 8.738, 6.569], [3.752, 9.564, 5.914], [1.523, 3.654, 6.87], [4.181, 1.145, 12.211], [0.599, 2.165, 9.609], [4.512, 4.145, 10.424], [0.493, 5.216, 5.174], [7.934, 6.01, 12.582], [6.892, 3.44, 7.034], [0.719, 2.646, 12.858], [9.544, 8.254, 8.13], [1.056, 6.641, 5.799], [8.706, 7.266, 10.419], [9.994, 9.334, 10.702], [0.766, 1.073, 10.786], [3.296, 7.754, 7.778], [2.926, 1.389, 6.653], [8.011, 1.134, 6.914], [0.186, 10.437, 13.017], [4.066, 4.158, 12.003], [10.473, 7.84, 5.616], [5.292, 7.533, 5.881], [9.605, 1.288, 6.885], [10.063, 10.273, 6.504], [5.316, 0.447, 9.539], [0.107, 3.94, 6.166], [7.954, 8.522, 6.027], [10.096, 2.412, 5.777], [7.443, 7.055, 11.45], [8.472, 9.262, 20.812], [8.209, 4.041, 19.197], [1.948, 4.076, 23.009], [8.668, 0.575, 24.391], [9.713, 0.518, 20.663], [4.666, 7.581, 22.816], [3.421, 0.577, 24.401], [6.082, 2.326, 23.29], [6.315, 5.552, 17.306], [5.271, 3.884, 17.216], [4.442, 0.598, 20.723], [9.919, 4.079, 22.805], [0.582, 2.443, 21.156], [9.918, 0.578, 22.809], [4.717, 2.33, 24.767], [5.778, 9.394, 21.146], [4.667, 0.581, 22.813], [0.835, 5.827, 23.291], [5.932, 7.579, 19.368], [8.462, 7.753, 18.723], [8.616, 2.306, 20.974], [9.916, 7.578, 22.806], [1.947, 7.579, 23.011], [2.09, 5.92, 17.178], [9.965, 2.33, 24.765], [7.525, 9.328, 24.815], [7.525, 5.823, 24.82], [6.969, 9.437, 19.281], [6.082, 9.327, 23.293], [3.317, 9.486, 20.488], [5.847, 2.352, 21.177], [2.274, 2.327, 24.826], [1.961, 5.768, 19.413], [9.68, 7.665, 20.794], [3.242, 2.292, 20.879], [2.276, 9.328, 24.825], [0.508, 9.28, 21.108], [3.42, 7.577, 24.402], [7.197, 0.577, 22.999], [4.667, 4.085, 22.815], [1.947, 0.577, 23.012], [3.064, 7.43, 19.087], [0.834, 2.327, 23.294], [6.493, 9.334, 17.288], [6.98, 5.76, 19.334], [5.846, 5.66, 21.074], [9.966, 9.323, 24.765], [8.671, 7.574, 24.392], [9.655, 4.145, 20.665], [7.524, 2.325, 24.814], [7.189, 2.256, 19.547], [4.38, 7.672, 20.646], [0.833, 9.326, 23.294], [1.717, 2.461, 19.468], [7.197, 4.077, 23.0], [3.307, 5.804, 20.959], [0.591, 0.758, 19.201], [6.885, 2.459, 17.349], [7.194, 7.575, 23.007], [3.42, 4.077, 24.402], [9.966, 5.824, 24.762], [8.67, 4.074, 24.39], [0.607, 5.825, 21.121], [8.301, 0.58, 19.128], [4.717, 5.828, 24.777], [8.538, 5.97, 20.721], [2.274, 5.828, 24.822], [4.387, 4.056, 20.756], [9.515, 6.086, 17.275], [5.698, 3.908, 19.187], [4.719, 9.33, 24.771], [6.08, 5.825, 23.298], [3.133, 4.089, 19.027], [1.796, 2.398, 17.057], [1.812, 9.327, 18.568], [3.824, 7.176, 15.574], [3.991, 4.789, 15.936], [4.291, 2.012, 16.545], [9.352, 5.814, 14.688], [7.066, 1.213, 15.177], [0.158, 4.473, 16.073], [2.924, 5.966, 15.853], [3.158, 1.095, 18.603], [5.978, 5.894, 14.673], [2.814, 0.041, 16.42], [8.868, 2.909, 15.787], [5.375, 10.249, 15.862], [9.731, 7.454, 17.845], [5.759, 0.644, 19.221], [0.328, 7.287, 19.038], [7.424, 2.515, 15.857], [0.519, 4.121, 19.091], [1.905, 5.573, 14.795], [2.966, 1.418, 17.07], [10.275, 8.606, 17.067], [6.445, 3.655, 15.349]]}, "structure_after_r2SCAN": {"cell_angstrom": [10.5, 10.5, 30.0], "elements": "Si Si O O Si O Si O Si Si O O O O O O Si O O Si O O Si O O O O O Si O O O O Si O O Si Si O O Si O Si Si O O Si Si O O O O O O Si O O O O O O O Si O O Si O Si Si O O Si O O O Hf Hf O Hf Hf O Hf Hf O O O O O O Hf O O O O O O O O O Hf Hf O O O Hf Hf O O O Hf O O O O Hf O Hf O O Hf Hf O Hf Hf Hf Hf O O O O O Hf O Hf O O O O O Hf O O O Hf O O Nd O O O O O Nd P O Nd O O Nd P O O P O O P O O", "tags": "101011110001111000100001101100000001100111100011101010011100011000010001112212221112122122111221222121121112122221211122121121211122221121211122111111111111111111111111", "positions_angstrom": [[0.886, 4.048, 11.862], [3.743, 7.962, 6.214], [9.712, 7.98, 12.873], [6.683, 7.696, 8.109], [9.564, 6.332, 13.158], [1.065, 7.619, 9.597], [6.639, 9.838, 11.981], [2.724, 5.63, 9.254], [7.82, 4.75, 7.267], [2.595, 2.684, 7.543], [5.491, 1.182, 6.38], [2.688, 0.8, 12.68], [4.856, 5.303, 12.8], [5.428, 0.157, 12.815], [6.271, 9.941, 10.405], [7.615, 5.301, 8.785], [2.109, 6.927, 8.523], [10.08, 1.79, 8.379], [6.228, 6.636, 10.551], [6.416, 6.373, 8.993], [4.412, 10.348, 8.342], [3.906, 3.559, 7.862], [4.159, 0.345, 6.806], [8.167, 10.244, 12.347], [6.702, 8.245, 12.374], [9.396, 4.462, 7.103], [4.483, 2.71, 12.624], [4.28, 1.041, 10.614], [6.806, 7.455, 6.497], [1.114, 6.364, 7.391], [6.284, 1.548, 8.877], [2.072, 2.208, 8.979], [2.573, 7.153, 5.362], [4.028, 4.717, 8.983], [5.128, 5.672, 8.33], [0.316, 3.592, 10.374], [9.991, 8.108, 9.678], [6.64, 1.864, 7.311], [7.368, 5.939, 6.241], [2.467, 4.34, 11.887], [1.111, 1.167, 12.368], [0.049, 5.375, 12.266], [9.654, 9.498, 12.258], [9.496, 8.738, 6.569], [3.752, 9.564, 5.914], [1.523, 3.654, 6.87], [4.191, 1.193, 12.209], [0.598, 2.178, 9.61], [4.534, 4.122, 10.393], [0.493, 5.216, 5.174], [7.984, 6.069, 12.589], [6.892, 3.44, 7.034], [0.723, 2.695, 12.821], [9.544, 8.254, 8.13], [1.056, 6.641, 5.799], [8.732, 7.292, 10.403], [9.998, 9.389, 10.663], [0.776, 1.092, 10.783], [3.296, 7.754, 7.778], [2.926, 1.389, 6.653], [8.011, 1.134, 6.914], [0.196, 10.487, 13.004], [4.089, 4.19, 11.976], [10.473, 7.84, 5.616], [5.292, 7.533, 5.881], [9.605, 1.288, 6.885], [10.063, 10.273, 6.504], [5.314, 0.449, 9.542], [0.107, 3.94, 6.166], [7.954, 8.522, 6.027], [10.096, 2.412, 5.777], [7.483, 7.087, 11.44], [8.88, 9.768, 20.63], [8.683, 4.492, 18.863], [2.383, 4.553, 22.739], [9.102, 1.052, 24.121], [10.102, 0.99, 20.412], [5.101, 8.058, 22.545], [3.856, 1.054, 24.13], [6.517, 2.804, 23.02], [6.502, 5.983, 17.082], [5.473, 4.306, 17.111], [4.867, 1.053, 20.464], [10.353, 4.556, 22.534], [1.022, 2.962, 20.886], [10.352, 1.055, 22.538], [5.152, 2.807, 24.497], [6.198, 9.853, 20.87], [5.102, 1.058, 22.542], [1.269, 6.304, 23.02], [6.432, 8.025, 19.113], [9.031, 8.488, 18.468], [9.05, 2.803, 20.711], [10.35, 8.055, 22.535], [2.382, 8.056, 22.74], [2.362, 6.323, 16.935], [10.4, 2.807, 24.495], [7.96, 9.805, 24.544], [7.959, 6.3, 24.549], [7.394, 9.925, 18.989], [6.516, 9.804, 23.022], [3.755, 9.92, 20.261], [6.272, 2.808, 20.929], [2.709, 2.804, 24.556], [2.413, 6.245, 19.114], [10.079, 8.169, 20.523], [3.668, 2.775, 20.6], [2.71, 9.805, 24.555], [0.949, 9.747, 20.796], [3.854, 8.054, 24.132], [7.631, 1.054, 22.729], [5.102, 4.562, 22.545], [2.382, 1.054, 22.742], [3.539, 7.881, 18.797], [1.269, 2.804, 23.024], [6.856, 9.788, 17.055], [7.365, 6.176, 19.039], [6.266, 6.153, 20.816], [10.401, 9.8, 24.495], [9.105, 8.051, 24.121], [10.097, 4.638, 20.377], [7.958, 2.802, 24.544], [7.618, 2.726, 19.29], [4.854, 8.116, 20.371], [1.268, 9.803, 23.023], [2.131, 2.899, 19.208], [7.632, 4.554, 22.73], [3.73, 6.235, 20.664], [0.995, 1.235, 18.973], [7.143, 2.9, 17.152], [7.628, 8.052, 22.737], [3.854, 4.554, 24.131], [10.4, 6.302, 24.492], [9.105, 4.552, 24.12], [1.034, 6.277, 20.838], [8.724, 1.059, 18.868], [5.151, 6.305, 24.506], [8.962, 6.462, 20.365], [2.708, 6.305, 24.551], [4.821, 4.51, 20.515], [9.856, 6.662, 17.093], [6.181, 4.378, 19.011], [5.153, 9.807, 24.501], [6.514, 6.302, 23.028], [3.669, 4.538, 18.644], [2.166, 2.735, 16.844], [2.224, 9.788, 18.452], [3.939, 7.35, 15.081], [4.198, 5.058, 15.73], [4.648, 2.374, 16.325], [9.506, 5.927, 14.652], [7.332, 1.678, 14.949], [0.332, 4.817, 16.141], [3.088, 6.175, 15.565], [3.556, 1.478, 18.403], [6.023, 6.169, 14.446], [3.226, 0.368, 16.261], [9.149, 3.283, 15.662], [5.71, 10.771, 15.627], [10.232, 8.023, 17.591], [6.18, 1.128, 18.974], [0.802, 7.777, 18.795], [7.686, 2.969, 15.666], [0.971, 4.58, 18.778], [2.004, 5.625, 14.652], [3.34, 1.768, 16.866], [10.886, 9.085, 16.776], [6.721, 4.092, 15.157]]}, "notes_on_the_results": {"known_limit": "Where our DFT code holds a lanthanide's 4f shell in the core, it uses pslibrary's PAW files with an added f projector. That projector was set by agreement with VASP, so a repeat in VASP isn't wholly independent. "}, "run_times": ["melt and quench of 2 cells with the learned potential PET-MAD, 64 runs (168 atoms): 2,090 to 5,038 s each on 4 vCPUs (AMD EPYC, Intel Xeon).", "r²SCAN relaxation in our DFT code, 128 runs (168 atoms): 156 to 801 s each on 16 vCPUs (AMD EPYC, Intel Xeon).", "HSE06 single point in our DFT code, 4 runs (168 atoms): 459 to 855 s each on 16 vCPUs (AMD EPYC, Intel Xeon)."]}